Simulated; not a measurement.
{"material": "amorphous Ba₀.₈Al₀.₂O₁.₁ on 4H-SiC", "family": "amorphous insulators on GaN and silicon carbide", "design": {"channel": "4H-SiC", "host": "Ba", "guest": "Al", "share": 0.2, "nitrogen": 0}, "what": "one periodic stack of amorphous Ba₀.₈Al₀.₂O₁.₁ and 4H-SiC(0001), with two interfaces", "formula": "Al8Ba32C120H24O56Si120", "method": "Quenched from the melt with the learned potential PET-MAD, and partly relaxed in r²SCAN with the channel's inner planes held. The barriers use this stack's line-up, HSE06 edges for the channel, and dielectric-dependent PBE0 edges for the vibrating glass. The channel is two mirrored halves, whose backs are capped with hydrogen and face each other across a gap.", "check_against_measurements": {"summary": "Barriers for holes were compared with 18 photoemission values from three groups, mostly of simple oxides on GaN. A change of insulator within one group's values was 0.63 eV off, against 1.03 eV for predicting no change, but among the metal oxides alone it was hardly better than predicting no change. Barriers for electrons failed the same check (1.6 eV off, no better than no change), and oxynitrides, the interface's own dipole and the other properties are unchecked.", "properties": {"barrier for holes": {"bar": "missed, with an error in a change of 0.63 eV, where 0.5 was allowed and predicting no change gives 1.03", "least_change_taken_as_resolved": "0.65 eV"}}, "failed": {"barrier for electrons": "an error in a change of 1.63 eV, against a bar of 0.50 and 1.60 for predicting no change"}}, "known_limit": "Against 12 measured cases on GaN and SiC, ten of this method's conduction edges were within about 0.8 eV, as often high as low. MgO's was about 3 eV too low, and that of an oxide of Al and Ti 1.5 eV too high. So a change in the barrier for electrons between insulators was no better than predicting none.", "caveats": ["By our own rule, a cell is partly crystallised if its cations' strongest Bragg peak is over half a perfect crystal's. Glassy ones have 0.15 to 0.4 of it, and some lie between.", "The hybrid's gaps of these glasses can miss those of real films by about 2 eV either way. Silica's is 9.9 eV against a measured 8.9 (Afanas'ev and Stesmans, 2000), and MgO's barriers on GaN are 2.3 eV for holes and 0.1 for electrons, against a measured 1.2 and 2.8 (Supardan and colleagues, 2019)."], "quench_ps": 13.8, "partly_crystallised": false, "strongest_bragg_peak_of_the_cations": 0.208, "barriers_ev": {"electrons": 0.126, "holes": 1.212}, "r2scan_gap_at_one_k_point_ev": 1.972, "largest_force_left_ev_angstrom": 0.138, "structure_from_learned_potential": {"lattice_angstrom": [[9.228, 5.328, 0.0], [-9.228, 5.328, 0.0], [0.0, 0.0, 50.143]], "sites_fractional": [["Si", 0.0006, 0.5016, 0.5493], ["Si", 0.1698, 0.8399, 0.5492], ["Si", 0.0003, 0.9995, 0.5356], ["Si", 0.1581, 0.3258, 0.5481], ["Si", 0.3351, 0.6692, 0.5499], ["Si", 0.3355, 0.1728, 0.547], ["Si", 0.4965, 0.499, 0.5358], ["Si", 0.6628, 0.8317, 0.548], ["Si", 0.4999, 0.0051, 0.5492], ["Si", 0.6683, 0.3388, 0.5469], ["Si", 0.8324, 0.667, 0.5474], ["Si", 0.8323, 0.1695, 0.5485], ["C", 0.1687, 0.6701, 0.5362], ["C", 0.3338, 0.0043, 0.5349], ["C", 0.1672, 0.1678, 0.533], ["C", 0.3274, 0.4976, 0.535], ["C", 0.4995, 0.8353, 0.5354], ["C", 0.5006, 0.334, 0.5322], ["C", 0.6657, 0.6677, 0.5337], ["C", 0.8313, 0.9995, 0.5343], ["C", 0.6667, 0.1693, 0.5349], ["C", 0.8359, 0.5037, 0.5345], ["C", 0.9996, 0.8314, 0.5337], ["C", 0.9984, 0.3341, 0.5347], ["Si", 0.1676, 0.6679, 0.4978], ["Si", 0.3338, 0.0001, 0.4972], ["Si", 0.1677, 0.1678, 0.4953], ["Si", 0.3305, 0.5001, 0.496], ["Si", 0.4991, 0.8339, 0.4974], ["Si", 0.5007, 0.332, 0.495], ["Si", 0.6675, 0.6676, 0.4955], ["Si", 0.8313, 0.0005, 0.4958], ["Si", 0.6669, 0.1674, 0.4972], ["Si", 0.8345, 0.5003, 0.4969], ["Si", 0.0007, 0.8314, 0.4956], ["Si", 0.999, 0.3339, 0.4971], ["C", 0.1667, 0.5, 0.4839], ["C", 0.3333, 0.8333, 0.4839], ["C", 0.1667, 1.0, 0.4839], ["C", 0.3333, 0.3333, 0.4839], ["C", 0.5, 0.6667, 0.4839], ["C", 0.5, 0.1667, 0.4839], ["C", 0.6667, 0.5, 0.4839], ["C", 0.8333, 0.8333, 0.4839], ["C", 0.6667, 1.0, 0.4839], ["C", 0.8333, 0.3333, 0.4839], ["C", 0.0, 0.6667, 0.4839], ["C", 0.0, 0.1667, 0.4839], ["Si", 0.1667, 0.5, 0.4461], ["Si", 0.3333, 0.8333, 0.4461], ["Si", 0.1667, 1.0, 0.4461], ["Si", 0.3333, 0.3333, 0.4461], ["Si", 0.5, 0.6667, 0.4461], ["Si", 0.5, 0.1667, 0.4461], ["Si", 0.6667, 0.5, 0.4461], ["Si", 0.8333, 0.8333, 0.4461], ["Si", 0.6667, 1.0, 0.4461], ["Si", 0.8333, 0.3333, 0.4461], ["Si", 0.0, 0.6667, 0.4461], ["Si", 0.0, 0.1667, 0.4461], ["C", 0.1667, 0.6667, 0.4335], ["C", 0.3333, 0.0, 0.4335], ["C", 0.1667, 0.1667, 0.4335], ["C", 0.3333, 0.5, 0.4335], ["C", 0.5, 0.8333, 0.4335], ["C", 0.5, 0.3333, 0.4335], ["C", 0.6667, 0.6667, 0.4335], ["C", 0.8333, 0.0, 0.4335], ["C", 0.6667, 0.1667, 0.4335], ["C", 0.8333, 0.5, 0.4335], ["C", 0.0, 0.8333, 0.4335], ["C", 0.0, 0.3333, 0.4335], ["Si", 0.1667, 0.6667, 0.3959], ["Si", 0.3333, 0.0, 0.3959], ["Si", 0.1667, 0.1667, 0.3959], ["Si", 0.3333, 0.5, 0.3959], ["Si", 0.5, 0.8333, 0.3959], ["Si", 0.5, 0.3333, 0.3959], ["Si", 0.6667, 0.6667, 0.3959], ["Si", 0.8333, 0.0, 0.3959], ["Si", 0.6667, 0.1667, 0.3959], ["Si", 0.8333, 0.5, 0.3959], ["Si", 0.0, 0.8333, 0.3959], ["Si", 0.0, 0.3333, 0.3959], ["C", 1.0, 0.5, 0.3834], ["C", 0.1667, 0.8333, 0.3834], ["C", 0.0, 0.0, 0.3834], ["C", 0.1667, 0.3333, 0.3834], ["C", 0.3333, 0.6667, 0.3834], ["C", 0.3333, 0.1667, 0.3834], ["C", 0.5, 0.5, 0.3834], ["C", 0.6667, 0.8333, 0.3834], ["C", 0.5, 1.0, 0.3834], ["C", 0.6667, 0.3333, 0.3834], ["C", 0.8333, 0.6667, 0.3834], ["C", 0.8333, 0.1667, 0.3834], ["Si", 1.0, 0.5, 0.3457], ["Si", 0.1667, 0.8333, 0.3457], ["Si", 0.0, 0.0, 0.3457], ["Si", 0.1667, 0.3333, 0.3457], ["Si", 0.3333, 0.6667, 0.3457], ["Si", 0.3333, 0.1667, 0.3457], ["Si", 0.5, 0.5, 0.3457], ["Si", 0.6667, 0.8333, 0.3457], ["Si", 0.5, 1.0, 0.3457], ["Si", 0.6667, 0.3333, 0.3457], ["Si", 0.8333, 0.6667, 0.3457], ["Si", 0.8333, 0.1667, 0.3457], ["C", 0.1667, 0.6667, 0.3331], ["C", 0.3333, 0.0, 0.3331], ["C", 0.1667, 0.1667, 0.3331], ["C", 0.3333, 0.5, 0.3331], ["C", 0.5, 0.8333, 0.3331], ["C", 0.5, 0.3333, 0.3331], ["C", 0.6667, 0.6667, 0.3331], ["C", 0.8333, 0.0, 0.3331], ["C", 0.6667, 0.1667, 0.3331], ["C", 0.8333, 0.5, 0.3331], ["C", 0.0, 0.8333, 0.3331], ["C", 0.0, 0.3333, 0.3331], ["H", 0.1667, 0.6667, 0.3118], ["H", 0.3333, 0.0, 0.3118], ["H", 0.1667, 0.1667, 0.3118], ["H", 0.3333, 0.5, 0.3118], ["H", 0.5, 0.8333, 0.3118], ["H", 0.5, 0.3333, 0.3118], ["H", 0.6667, 0.6667, 0.3118], ["H", 0.8333, 0.0, 0.3118], ["H", 0.6667, 0.1667, 0.3118], ["H", 0.8333, 0.5, 0.3118], ["H", 0.0, 0.8333, 0.3118], ["H", 0.0, 0.3333, 0.3118], ["Si", 0.9957, 0.4959, 0.9976], ["Si", 0.1638, 0.8319, 0.0084], ["Si", 0.0049, 0.0032, 0.9969], ["Si", 0.1663, 0.3361, 0.9976], ["Si", 0.3365, 0.6747, 0.9971], ["Si", 0.336, 0.1761, 0.9991], ["Si", 0.5079, 0.506, 0.9992], ["Si", 0.6677, 0.8346, 0.9975], ["Si", 0.4979, 0.0022, 0.9992], ["Si", 0.666, 0.3325, 0.0115], ["Si", 0.8319, 0.6664, 0.9992], ["Si", 0.8322, 0.1672, 0.9972], ["C", 0.1642, 0.6638, 0.0117], ["C", 0.3311, 0.0027, 0.0123], ["C", 0.1678, 0.1699, 0.0116], ["C", 0.3361, 0.5045, 0.0106], ["C", 0.5015, 0.8375, 0.0116], ["C", 0.5001, 0.3361, 0.0139], ["C", 0.67, 0.6709, 0.0126], ["C", 0.836, 0.0021, 0.0104], ["C", 0.6659, 0.1646, 0.013], ["C", 0.834, 0.501, 0.0131], ["C", 0.9976, 0.8338, 0.0126], ["C", 0.9982, 0.3334, 0.0115], ["Si", 0.1667, 0.6646, 0.0504], ["Si", 0.3332, 0.0008, 0.0507], ["Si", 0.166, 0.1674, 0.0493], ["Si", 0.3342, 0.5015, 0.0489], ["Si", 0.5006, 0.8334, 0.0493], ["Si", 0.4983, 0.3343, 0.0515], ["Si", 0.6668, 0.6681, 0.0498], ["Si", 0.8346, 0.001, 0.0488], ["Si", 0.6673, 0.1646, 0.0511], ["Si", 0.8348, 0.5015, 0.0511], ["Si", 0.9985, 0.8342, 0.0507], ["Si", 0.9999, 0.3327, 0.0492], ["C", 0.1667, 0.5, 0.0627], ["C", 0.3333, 0.8333, 0.0627], ["C", 0.1667, 1.0, 0.0627], ["C", 0.3333, 0.3333, 0.0627], ["C", 0.5, 0.6667, 0.0627], ["C", 0.5, 0.1667, 0.0627], ["C", 0.6667, 0.5, 0.0627], ["C", 0.8333, 0.8333, 0.0627], ["C", 0.6667, 1.0, 0.0627], ["C", 0.8333, 0.3333, 0.0627], ["C", 0.0, 0.6667, 0.0627], ["C", 0.0, 0.1667, 0.0627], ["Si", 0.1667, 0.5, 0.1004], ["Si", 0.3333, 0.8333, 0.1004], ["Si", 0.1667, 1.0, 0.1004], ["Si", 0.3333, 0.3333, 0.1004], ["Si", 0.5, 0.6667, 0.1004], ["Si", 0.5, 0.1667, 0.1004], ["Si", 0.6667, 0.5, 0.1004], ["Si", 0.8333, 0.8333, 0.1004], ["Si", 0.6667, 1.0, 0.1004], ["Si", 0.8333, 0.3333, 0.1004], ["Si", 0.0, 0.6667, 0.1004], ["Si", 0.0, 0.1667, 0.1004], ["C", 0.1667, 0.6667, 0.113], ["C", 0.3333, 0.0, 0.113], ["C", 0.1667, 0.1667, 0.113], ["C", 0.3333, 0.5, 0.113], ["C", 0.5, 0.8333, 0.113], ["C", 0.5, 0.3333, 0.113], ["C", 0.6667, 0.6667, 0.113], ["C", 0.8333, 0.0, 0.113], ["C", 0.6667, 0.1667, 0.113], ["C", 0.8333, 0.5, 0.113], ["C", 0.0, 0.8333, 0.113], ["C", 0.0, 0.3333, 0.113], ["Si", 0.1667, 0.6667, 0.1507], ["Si", 0.3333, 0.0, 0.1507], ["Si", 0.1667, 0.1667, 0.1507], ["Si", 0.3333, 0.5, 0.1507], ["Si", 0.5, 0.8333, 0.1507], ["Si", 0.5, 0.3333, 0.1507], ["Si", 0.6667, 0.6667, 0.1507], ["Si", 0.8333, 0.0, 0.1507], ["Si", 0.6667, 0.1667, 0.1507], ["Si", 0.8333, 0.5, 0.1507], ["Si", 0.0, 0.8333, 0.1507], ["Si", 0.0, 0.3333, 0.1507], ["C", 1.0, 0.5, 0.1631], ["C", 0.1667, 0.8333, 0.1631], ["C", 0.0, 0.0, 0.1631], ["C", 0.1667, 0.3333, 0.1631], ["C", 0.3333, 0.6667, 0.1631], ["C", 0.3333, 0.1667, 0.1631], ["C", 0.5, 0.5, 0.1631], ["C", 0.6667, 0.8333, 0.1631], ["C", 0.5, 1.0, 0.1631], ["C", 0.6667, 0.3333, 0.1631], ["C", 0.8333, 0.6667, 0.1631], ["C", 0.8333, 0.1667, 0.1631], ["Si", 1.0, 0.5, 0.2009], ["Si", 0.1667, 0.8333, 0.2009], ["Si", 0.0, 0.0, 0.2009], ["Si", 0.1667, 0.3333, 0.2009], ["Si", 0.3333, 0.6667, 0.2009], ["Si", 0.3333, 0.1667, 0.2009], ["Si", 0.5, 0.5, 0.2009], ["Si", 0.6667, 0.8333, 0.2009], ["Si", 0.5, 1.0, 0.2009], ["Si", 0.6667, 0.3333, 0.2009], ["Si", 0.8333, 0.6667, 0.2009], ["Si", 0.8333, 0.1667, 0.2009], ["C", 0.1667, 0.6667, 0.2134], ["C", 0.3333, 0.0, 0.2134], ["C", 0.1667, 0.1667, 0.2134], ["C", 0.3333, 0.5, 0.2134], ["C", 0.5, 0.8333, 0.2134], ["C", 0.5, 0.3333, 0.2134], ["C", 0.6667, 0.6667, 0.2134], ["C", 0.8333, 0.0, 0.2134], ["C", 0.6667, 0.1667, 0.2134], ["C", 0.8333, 0.5, 0.2134], ["C", 0.0, 0.8333, 0.2134], ["C", 0.0, 0.3333, 0.2134], ["H", 0.1667, 0.6667, 0.2348], ["H", 0.3333, 0.0, 0.2348], ["H", 0.1667, 0.1667, 0.2348], ["H", 0.3333, 0.5, 0.2348], ["H", 0.5, 0.8333, 0.2348], ["H", 0.5, 0.3333, 0.2348], ["H", 0.6667, 0.6667, 0.2348], ["H", 0.8333, 0.0, 0.2348], ["H", 0.6667, 0.1667, 0.2348], ["H", 0.8333, 0.5, 0.2348], ["H", 0.0, 0.8333, 0.2348], ["H", 0.0, 0.3333, 0.2348], ["O", 0.9748, 0.4369, 0.6485], ["Ba", 0.94, 0.9979, 0.597], ["Ba", 0.878, 0.537, 0.6827], ["Ba", 0.5736, 0.7712, 0.7949], ["O", 0.0083, 0.3737, 0.8006], ["O", 0.3915, 0.0246, 0.9011], ["Ba", 0.5151, 0.9436, 0.8578], ["O", 0.5505, 0.0839, 0.6479], ["Ba", 0.2399, 0.942, 0.803], ["O", 0.6639, 0.8269, 0.9654], ["O", 0.7078, 0.4361, 0.7501], ["O", 0.2547, 0.7949, 0.841], ["O", 0.6561, 0.3557, 0.5783], ["O", 0.5315, 0.4982, 0.9679], ["Ba", 0.1801, 0.7522, 0.8895], ["Ba", 0.7759, 0.6989, 0.8552], ["Ba", 0.3688, 0.5173, 0.9366], ["O", 0.497, 0.183, 0.8003], ["Ba", 0.2024, 0.5406, 0.8375], ["O", 0.7521, 0.4417, 0.8532], ["O", 0.8402, 0.8642, 0.815], ["Ba", 0.5525, 0.5053, 0.5975], ["Ba", 0.2285, 0.3557, 0.6884], ["Ba", 0.0604, 0.9497, 0.7233], ["O", 0.1639, 0.7754, 0.7182], ["O", 0.7014, 0.49, 0.6372], ["O", 0.5891, 0.1503, 0.7162], ["O", 0.9988, 0.4982, 0.5815], ["Ba", 0.3331, 0.0701, 0.6159], ["Al", 0.5772, 0.0811, 0.7892], ["O", 0.388, 0.706, 0.8982], ["O", 0.3602, 0.1937, 0.9676], ["Al", 0.6887, 0.7897, 0.6682], ["O", 0.1595, 0.3364, 0.9656], ["Al", 0.7166, 0.2856, 0.7375], ["Ba", 0.4252, 0.1703, 0.6846], ["O", 0.9765, 0.49, 0.9659], ["Al", 0.9339, 0.9027, 0.7844], ["O", 0.6197, 0.8436, 0.6943], ["Al", 0.5148, 0.6762, 0.8813], ["O", 0.5573, 0.6457, 0.6491], ["Ba", 0.9749, 0.6717, 0.6159], ["Ba", 0.4394, 0.8641, 0.7265], ["O", 0.1577, 0.8547, 0.581], ["O", 0.5832, 0.457, 0.6903], ["Al", 0.5585, 0.4818, 0.6568], ["O", 0.7465, 0.3334, 0.9054], ["Ba", 0.9816, 0.3278, 0.9309], ["Ba", 0.0421, 0.5985, 0.7527], ["O", 0.2579, 0.212, 0.7236], ["O", 0.9066, 0.6472, 0.8941], ["Al", 0.8616, 0.4696, 0.8821], ["Ba", 0.7491, 0.2772, 0.6158], ["O", 0.8391, 0.6539, 0.9677], ["O", 0.019, 0.9864, 0.9653], ["Ba", 0.4014, 0.3198, 0.7646], ["O", 0.3438, 0.2097, 0.5778], ["O", 0.3437, 0.6561, 0.5819], ["O", 0.0832, 0.0846, 0.7888], ["Ba", 0.9633, 0.2024, 0.7576], ["O", 0.4964, 0.0097, 0.5812], ["O", 0.8081, 0.1663, 0.9654], ["Ba", 0.8318, 0.8008, 0.9311], ["O", 0.7168, 0.1872, 0.7663], ["O", 0.8911, 0.3541, 0.7219], ["O", 0.8273, 0.6822, 0.5791], ["O", 0.4581, 0.58, 0.7582], ["O", 0.4901, 0.022, 0.9678], ["O", 0.8306, 0.1529, 0.5803], ["Ba", 0.2514, 0.9688, 0.945], ["O", 0.6736, 0.0598, 0.8164], ["Ba", 0.9275, 0.1359, 0.8275], ["O", 0.0239, 0.4644, 0.8771], ["Ba", 0.777, 0.4, 0.8038], ["O", 0.8274, 0.91, 0.758], ["Ba", 0.1683, 0.4598, 0.6152], ["O", 0.4425, 0.9111, 0.7774], ["O", 0.6857, 0.837, 0.8887], ["O", 0.069, 0.9449, 0.6368], ["Al", 0.9585, 0.9567, 0.6607], ["Ba", 0.672, 0.6532, 0.7297], ["O", 0.3846, 0.3411, 0.6467], ["Ba", 0.5784, 0.9424, 0.9301], ["O", 0.1463, 0.3007, 0.5795], ["Ba", 0.7683, 0.1271, 0.681], ["O", 0.0248, 0.1062, 0.6818], ["O", 0.4943, 0.6805, 0.8459], ["O", 0.5179, 0.5199, 0.8918], ["O", 0.7949, 0.9394, 0.6449], ["Ba", 0.5328, 0.8645, 0.6169], ["O", 0.672, 0.8253, 0.5799], ["Ba", 0.513, 0.2886, 0.8793], ["Ba", 0.683, 0.3821, 0.9505], ["O", 0.332, 0.693, 0.9654], ["O", 0.0, 0.7856, 0.7752], ["O", 0.8527, 0.7911, 0.6796]]}, "structure_after_r2scan": {"lattice_angstrom": [[9.228, 5.328, 0.0], [-9.228, 5.328, 0.0], [0.0, 0.0, 50.143]], "sites_fractional": [["Si", 0.0013, 0.4995, 0.5491], ["Si", 0.1686, 0.8377, 0.5492], ["Si", 0.0008, 0.9989, 0.5365], ["Si", 0.1593, 0.3251, 0.5478], ["Si", 0.3351, 0.6675, 0.5496], ["Si", 0.3355, 0.1701, 0.5471], ["Si", 0.4967, 0.498, 0.5369], ["Si", 0.6635, 0.8304, 0.5478], ["Si", 0.5005, 0.0024, 0.5494], ["Si", 0.6694, 0.3366, 0.5471], ["Si", 0.8321, 0.6648, 0.5473], ["Si", 0.8339, 0.1672, 0.5485], ["C", 0.1686, 0.6688, 0.5362], ["C", 0.3343, 0.0021, 0.5351], ["C", 0.1679, 0.1663, 0.5329], ["C", 0.3281, 0.4969, 0.5347], ["C", 0.4998, 0.8339, 0.5354], ["C", 0.501, 0.3331, 0.5327], ["C", 0.6658, 0.6661, 0.5336], ["C", 0.8316, 0.9981, 0.534], ["C", 0.6673, 0.1673, 0.5351], ["C", 0.8364, 0.5019, 0.5344], ["C", 0.9992, 0.8306, 0.5338], ["C", 0.999, 0.3328, 0.5346], ["Si", 0.1678, 0.6678, 0.4979], ["Si", 0.3338, 0.9997, 0.4974], ["Si", 0.1676, 0.1673, 0.4953], ["Si", 0.3308, 0.4999, 0.496], ["Si", 0.4992, 0.8336, 0.4975], ["Si", 0.5007, 0.332, 0.4953], ["Si", 0.6671, 0.667, 0.4956], ["Si", 0.8316, 0.0002, 0.4958], ["Si", 0.6673, 0.1672, 0.4974], ["Si", 0.8345, 0.4999, 0.4971], ["Si", 0.0005, 0.8313, 0.4957], ["Si", 0.9991, 0.3335, 0.4972], ["C", 0.1667, 0.5, 0.4839], ["C", 0.3333, 0.8333, 0.4839], ["C", 0.1667, 1.0, 0.4839], ["C", 0.3333, 0.3333, 0.4839], ["C", 0.5, 0.6667, 0.4839], ["C", 0.5, 0.1667, 0.4839], ["C", 0.6667, 0.5, 0.4839], ["C", 0.8333, 0.8333, 0.4839], ["C", 0.6667, 1.0, 0.4839], ["C", 0.8333, 0.3333, 0.4839], ["C", 0.0, 0.6667, 0.4839], ["C", 0.0, 0.1667, 0.4839], ["Si", 0.1667, 0.5, 0.4461], ["Si", 0.3333, 0.8333, 0.4461], ["Si", 0.1667, 1.0, 0.4461], ["Si", 0.3333, 0.3333, 0.4461], ["Si", 0.5, 0.6667, 0.4461], ["Si", 0.5, 0.1667, 0.4461], ["Si", 0.6667, 0.5, 0.4461], ["Si", 0.8333, 0.8333, 0.4461], ["Si", 0.6667, 1.0, 0.4461], ["Si", 0.8333, 0.3333, 0.4461], ["Si", 0.0, 0.6667, 0.4461], ["Si", 0.0, 0.1667, 0.4461], ["C", 0.1667, 0.6667, 0.4335], ["C", 0.3333, 0.0, 0.4335], ["C", 0.1667, 0.1667, 0.4335], ["C", 0.3333, 0.5, 0.4335], ["C", 0.5, 0.8333, 0.4335], ["C", 0.5, 0.3333, 0.4335], ["C", 0.6667, 0.6667, 0.4335], ["C", 0.8333, 0.0, 0.4335], ["C", 0.6667, 0.1667, 0.4335], ["C", 0.8333, 0.5, 0.4335], ["C", 0.0, 0.8333, 0.4335], ["C", 0.0, 0.3333, 0.4335], ["Si", 0.1667, 0.6667, 0.3959], ["Si", 0.3333, 0.0, 0.3959], ["Si", 0.1667, 0.1667, 0.3959], ["Si", 0.3333, 0.5, 0.3959], ["Si", 0.5, 0.8333, 0.3959], ["Si", 0.5, 0.3333, 0.3959], ["Si", 0.6667, 0.6667, 0.3959], ["Si", 0.8333, 0.0, 0.3959], ["Si", 0.6667, 0.1667, 0.3959], ["Si", 0.8333, 0.5, 0.3959], ["Si", 0.0, 0.8333, 0.3959], ["Si", 0.0, 0.3333, 0.3959], ["C", 1.0, 0.5, 0.3834], ["C", 0.1667, 0.8333, 0.3834], ["C", 0.0, 0.0, 0.3834], ["C", 0.1667, 0.3333, 0.3834], ["C", 0.3333, 0.6667, 0.3834], ["C", 0.3333, 0.1667, 0.3834], ["C", 0.5, 0.5, 0.3834], ["C", 0.6667, 0.8333, 0.3834], ["C", 0.5, 1.0, 0.3834], ["C", 0.6667, 0.3333, 0.3834], ["C", 0.8333, 0.6667, 0.3834], ["C", 0.8333, 0.1667, 0.3834], ["Si", 1.0, 0.5, 0.3457], ["Si", 0.1667, 0.8333, 0.3457], ["Si", 0.0, 0.0, 0.3457], ["Si", 0.1667, 0.3333, 0.3457], ["Si", 0.3333, 0.6667, 0.3457], ["Si", 0.3333, 0.1667, 0.3457], ["Si", 0.5, 0.5, 0.3457], ["Si", 0.6667, 0.8333, 0.3457], ["Si", 0.5, 1.0, 0.3457], ["Si", 0.6667, 0.3333, 0.3457], ["Si", 0.8333, 0.6667, 0.3457], ["Si", 0.8333, 0.1667, 0.3457], ["C", 0.1667, 0.6667, 0.3331], ["C", 0.3333, 0.0, 0.3331], ["C", 0.1667, 0.1667, 0.3331], ["C", 0.3333, 0.5, 0.3331], ["C", 0.5, 0.8333, 0.3331], ["C", 0.5, 0.3333, 0.3331], ["C", 0.6667, 0.6667, 0.3331], ["C", 0.8333, 0.0, 0.3331], ["C", 0.6667, 0.1667, 0.3331], ["C", 0.8333, 0.5, 0.3331], ["C", 0.0, 0.8333, 0.3331], ["C", 0.0, 0.3333, 0.3331], ["H", 0.1667, 0.6667, 0.3118], ["H", 0.3333, 0.0, 0.3118], ["H", 0.1667, 0.1667, 0.3118], ["H", 0.3333, 0.5, 0.3118], ["H", 0.5, 0.8333, 0.3118], ["H", 0.5, 0.3333, 0.3118], ["H", 0.6667, 0.6667, 0.3118], ["H", 0.8333, 0.0, 0.3118], ["H", 0.6667, 0.1667, 0.3118], ["H", 0.8333, 0.5, 0.3118], ["H", 0.0, 0.8333, 0.3118], ["H", 0.0, 0.3333, 0.3118], ["Si", 0.9951, 0.4936, 0.9977], ["Si", 0.1642, 0.8309, 0.0085], ["Si", 0.0037, 0.0034, 0.9975], ["Si", 0.1678, 0.3344, 0.9983], ["Si", 0.3339, 0.6732, 0.9975], ["Si", 0.3342, 0.1735, 0.9991], ["Si", 0.5105, 0.5038, 0.9994], ["Si", 0.6651, 0.8327, 0.9977], ["Si", 0.4973, 0.9995, 0.9994], ["Si", 0.6645, 0.3312, 0.0092], ["Si", 0.8349, 0.6686, 0.9997], ["Si", 0.8312, 0.164, 0.9978], ["C", 0.1625, 0.6621, 0.0121], ["C", 0.3316, 0.0014, 0.0126], ["C", 0.1671, 0.1685, 0.012], ["C", 0.3376, 0.504, 0.0106], ["C", 0.5003, 0.8354, 0.0119], ["C", 0.4991, 0.3337, 0.0139], ["C", 0.6707, 0.6707, 0.0126], ["C", 0.8341, 0.9996, 0.0108], ["C", 0.6654, 0.1642, 0.0128], ["C", 0.833, 0.4998, 0.0127], ["C", 0.9994, 0.8351, 0.013], ["C", 0.9984, 0.3316, 0.0115], ["Si", 0.166, 0.6642, 0.0504], ["Si", 0.3331, 0.0005, 0.0507], ["Si", 0.166, 0.167, 0.0494], ["Si", 0.3348, 0.5016, 0.0488], ["Si", 0.5004, 0.8331, 0.0493], ["Si", 0.4984, 0.3336, 0.0513], ["Si", 0.667, 0.668, 0.0497], ["Si", 0.8341, 0.0003, 0.0489], ["Si", 0.6671, 0.165, 0.0508], ["Si", 0.8338, 0.5004, 0.0508], ["Si", 0.9988, 0.8344, 0.0508], ["Si", 0.9998, 0.3323, 0.0491], ["C", 0.1667, 0.5, 0.0627], ["C", 0.3333, 0.8333, 0.0627], ["C", 0.1667, 1.0, 0.0627], ["C", 0.3333, 0.3333, 0.0627], ["C", 0.5, 0.6667, 0.0627], ["C", 0.5, 0.1667, 0.0627], ["C", 0.6667, 0.5, 0.0627], ["C", 0.8333, 0.8333, 0.0627], ["C", 0.6667, 1.0, 0.0627], ["C", 0.8333, 0.3333, 0.0627], ["C", 0.0, 0.6667, 0.0627], ["C", 0.0, 0.1667, 0.0627], ["Si", 0.1667, 0.5, 0.1004], ["Si", 0.3333, 0.8333, 0.1004], ["Si", 0.1667, 1.0, 0.1004], ["Si", 0.3333, 0.3333, 0.1004], ["Si", 0.5, 0.6667, 0.1004], ["Si", 0.5, 0.1667, 0.1004], ["Si", 0.6667, 0.5, 0.1004], ["Si", 0.8333, 0.8333, 0.1004], ["Si", 0.6667, 1.0, 0.1004], ["Si", 0.8333, 0.3333, 0.1004], ["Si", 0.0, 0.6667, 0.1004], ["Si", 0.0, 0.1667, 0.1004], ["C", 0.1667, 0.6667, 0.113], ["C", 0.3333, 0.0, 0.113], ["C", 0.1667, 0.1667, 0.113], ["C", 0.3333, 0.5, 0.113], ["C", 0.5, 0.8333, 0.113], ["C", 0.5, 0.3333, 0.113], ["C", 0.6667, 0.6667, 0.113], ["C", 0.8333, 0.0, 0.113], ["C", 0.6667, 0.1667, 0.113], ["C", 0.8333, 0.5, 0.113], ["C", 0.0, 0.8333, 0.113], ["C", 0.0, 0.3333, 0.113], ["Si", 0.1667, 0.6667, 0.1507], ["Si", 0.3333, 0.0, 0.1507], ["Si", 0.1667, 0.1667, 0.1507], ["Si", 0.3333, 0.5, 0.1507], ["Si", 0.5, 0.8333, 0.1507], ["Si", 0.5, 0.3333, 0.1507], ["Si", 0.6667, 0.6667, 0.1507], ["Si", 0.8333, 0.0, 0.1507], ["Si", 0.6667, 0.1667, 0.1507], ["Si", 0.8333, 0.5, 0.1507], ["Si", 0.0, 0.8333, 0.1507], ["Si", 0.0, 0.3333, 0.1507], ["C", 1.0, 0.5, 0.1631], ["C", 0.1667, 0.8333, 0.1631], ["C", 0.0, 0.0, 0.1631], ["C", 0.1667, 0.3333, 0.1631], ["C", 0.3333, 0.6667, 0.1631], ["C", 0.3333, 0.1667, 0.1631], ["C", 0.5, 0.5, 0.1631], ["C", 0.6667, 0.8333, 0.1631], ["C", 0.5, 1.0, 0.1631], ["C", 0.6667, 0.3333, 0.1631], ["C", 0.8333, 0.6667, 0.1631], ["C", 0.8333, 0.1667, 0.1631], ["Si", 1.0, 0.5, 0.2009], ["Si", 0.1667, 0.8333, 0.2009], ["Si", 0.0, 0.0, 0.2009], ["Si", 0.1667, 0.3333, 0.2009], ["Si", 0.3333, 0.6667, 0.2009], ["Si", 0.3333, 0.1667, 0.2009], ["Si", 0.5, 0.5, 0.2009], ["Si", 0.6667, 0.8333, 0.2009], ["Si", 0.5, 1.0, 0.2009], ["Si", 0.6667, 0.3333, 0.2009], ["Si", 0.8333, 0.6667, 0.2009], ["Si", 0.8333, 0.1667, 0.2009], ["C", 0.1667, 0.6667, 0.2134], ["C", 0.3333, 0.0, 0.2134], ["C", 0.1667, 0.1667, 0.2134], ["C", 0.3333, 0.5, 0.2134], ["C", 0.5, 0.8333, 0.2134], ["C", 0.5, 0.3333, 0.2134], ["C", 0.6667, 0.6667, 0.2134], ["C", 0.8333, 0.0, 0.2134], ["C", 0.6667, 0.1667, 0.2134], ["C", 0.8333, 0.5, 0.2134], ["C", 0.0, 0.8333, 0.2134], ["C", 0.0, 0.3333, 0.2134], ["H", 0.1667, 0.6667, 0.2348], ["H", 0.3333, 0.0, 0.2348], ["H", 0.1667, 0.1667, 0.2348], ["H", 0.3333, 0.5, 0.2348], ["H", 0.5, 0.8333, 0.2348], ["H", 0.5, 0.3333, 0.2348], ["H", 0.6667, 0.6667, 0.2348], ["H", 0.8333, 0.0, 0.2348], ["H", 0.6667, 0.1667, 0.2348], ["H", 0.8333, 0.5, 0.2348], ["H", 0.0, 0.8333, 0.2348], ["H", 0.0, 0.3333, 0.2348], ["O", 0.9726, 0.4138, 0.6479], ["Ba", 0.9405, 0.9858, 0.5973], ["Ba", 0.8919, 0.5102, 0.6844], ["Ba", 0.5723, 0.7167, 0.7962], ["O", 0.0069, 0.3185, 0.805], ["O", 0.3701, 0.9913, 0.9023], ["Ba", 0.5045, 0.9011, 0.8577], ["O", 0.5544, 0.0596, 0.6481], ["Ba", 0.242, 0.9023, 0.805], ["O", 0.6559, 0.8226, 0.9654], ["O", 0.7268, 0.3982, 0.7518], ["O", 0.238, 0.7486, 0.8442], ["O", 0.6583, 0.3505, 0.5785], ["O", 0.5421, 0.4964, 0.9683], ["Ba", 0.1672, 0.7104, 0.8932], ["Ba", 0.7717, 0.6497, 0.8582], ["Ba", 0.3771, 0.5227, 0.939], ["O", 0.5046, 0.1325, 0.8024], ["Ba", 0.1958, 0.4954, 0.841], ["O", 0.7427, 0.3916, 0.8554], ["O", 0.8343, 0.7948, 0.8154], ["Ba", 0.5517, 0.4935, 0.5982], ["Ba", 0.2296, 0.3134, 0.6902], ["Ba", 0.0605, 0.9049, 0.7235], ["O", 0.1464, 0.717, 0.716], ["O", 0.6992, 0.4692, 0.636], ["O", 0.5921, 0.1161, 0.7179], ["O", 0.0001, 0.4936, 0.5813], ["Ba", 0.3317, 0.0573, 0.6156], ["Al", 0.5809, 0.0293, 0.7899], ["O", 0.3845, 0.679, 0.8964], ["O", 0.352, 0.1841, 0.9675], ["Al", 0.6868, 0.7592, 0.669], ["O", 0.1666, 0.3338, 0.9663], ["Al", 0.7283, 0.2438, 0.739], ["Ba", 0.4351, 0.1403, 0.6848], ["O", 0.9752, 0.4829, 0.9659], ["Al", 0.9369, 0.8518, 0.7858], ["O", 0.6232, 0.8124, 0.6961], ["Al", 0.5148, 0.6452, 0.8821], ["O", 0.5516, 0.6141, 0.6508], ["Ba", 0.9673, 0.6553, 0.6159], ["Ba", 0.4381, 0.8311, 0.7266], ["O", 0.1531, 0.8505, 0.5809], ["O", 0.5947, 0.4248, 0.6905], ["Al", 0.5607, 0.4527, 0.6576], ["O", 0.7285, 0.2632, 0.906], ["Ba", 0.9869, 0.3064, 0.9328], ["Ba", 0.0431, 0.5539, 0.7537], ["O", 0.2631, 0.1642, 0.7241], ["O", 0.8811, 0.5771, 0.9], ["Al", 0.8472, 0.4093, 0.8842], ["Ba", 0.7452, 0.26, 0.6157], ["O", 0.8552, 0.6681, 0.9681], ["O", 0.0134, 0.99, 0.9656], ["Ba", 0.4259, 0.2736, 0.7633], ["O", 0.3435, 0.2032, 0.5782], ["O", 0.3442, 0.6529, 0.5816], ["O", 0.0785, 0.0327, 0.7939], ["Ba", 0.9733, 0.1584, 0.7612], ["O", 0.4985, 0.0039, 0.5815], ["O", 0.8057, 0.1562, 0.966], ["Ba", 0.825, 0.8065, 0.933], ["O", 0.7213, 0.1397, 0.7674], ["O", 0.9004, 0.3073, 0.7232], ["O", 0.8254, 0.6775, 0.5791], ["O", 0.4677, 0.5254, 0.7593], ["O", 0.4863, 0.0125, 0.9678], ["O", 0.8358, 0.1479, 0.5802], ["Ba", 0.244, 0.954, 0.9471], ["O", 0.6727, 0.9986, 0.8165], ["Ba", 0.9223, 0.0719, 0.8303], ["O", 0.0163, 0.4178, 0.8807], ["Ba", 0.7806, 0.3477, 0.8064], ["O", 0.8389, 0.8674, 0.7588], ["Ba", 0.1689, 0.454, 0.6148], ["O", 0.4416, 0.8625, 0.7776], ["O", 0.6844, 0.8109, 0.888], ["O", 0.0676, 0.9234, 0.6365], ["Al", 0.9561, 0.9259, 0.6611], ["Ba", 0.6785, 0.6175, 0.7301], ["O", 0.3869, 0.3076, 0.6486], ["Ba", 0.5905, 0.9676, 0.9292], ["O", 0.1507, 0.2995, 0.5792], ["Ba", 0.7751, 0.0981, 0.6823], ["O", 0.0211, 0.0702, 0.6833], ["O", 0.49, 0.6323, 0.8468], ["O", 0.5215, 0.4941, 0.8951], ["O", 0.7916, 0.9097, 0.6458], ["Ba", 0.5327, 0.85, 0.6168], ["O", 0.6754, 0.8236, 0.5796], ["Ba", 0.4994, 0.2491, 0.8817], ["Ba", 0.718, 0.4198, 0.9454], ["O", 0.3217, 0.6889, 0.966], ["O", 0.0181, 0.7513, 0.7748], ["O", 0.8515, 0.7573, 0.6791]]}, "definitions": "The barrier for holes is the channel's valence edge less the insulator's, and that for electrons is the insulator's conduction edge less the channel's. By our own rule, the glass's valence edge passes over one filled level for every 20 anions, which in oxides usually puts it 0.2 to 0.7 eV under the highest, and with nitrogen can put it further. Its conduction edge passes over up to as many empty levels that are spread over fewer than ten atoms.", "run_times": ["r²SCAN and HSE06 on the channel's crystal (8 atoms): 8 s on 16 vCPUs (Intel Xeon).", "melt, quench and vibrations of the glass with PET-MAD, 6 runs (105 atoms): 2,397 to 2,538 s each on 4 vCPUs (AMD EPYC).", "r²SCAN relaxation of the glass in the DFT code, 6 runs (105 atoms): 205 to 1,038 s each on 16 vCPUs (AMD EPYC, Intel Xeon).", "levels of the glass in the DFT code, once with HSE06 and twice with dielectric-dependent PBE0, 6 runs (105 atoms): 529 to 970 s each on 16 vCPUs (AMD EPYC, Intel Xeon).", "melt and quench of the insulator on the channel with PET-MAD, 10 runs (264 atoms): 744 to 1,580 s each on 16 vCPUs (AMD EPYC, Intel Xeon).", "r²SCAN relaxation of the stack in the DFT code, 10 runs (360 atoms): 208 to 429 s each on 16 vCPUs (AMD EPYC, Intel Xeon)."]}